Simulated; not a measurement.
{"formula": "LaFe4Sn6", "space_group": "I-42m", "property": "Mössbauer parameters", "of": {"nucleus": "119Sn"}, "method": {"name": "r²SCAN", "program": "dft", "known_error": "In our tests its isomer shifts missed 27 measured ones by 0.12 mm/s on average, and its splittings were typically a quarter off, and too large for tin(II)."}, "notes": ["The parameters are for atoms at rest. Velocities are for the γ ray of 23.87 keV. The splitting has the sign of eQVzz, for the excited level's tabulated quadrupole moment Q of −132 mb (Stone, IAEA, INDC(NDS)-0833, 2021). A site's number counts its element's sites in the structure's order.", "The hyperfine field rests on the calculated magnetic order, leaves out its orbital and dipolar parts, and isn't given as a value. At Sb in Pd₂MnSb it was 15% too large (Phys. Rev. C 13, OSTI 7362589).", "The isomer shift is against CaSnO₃ or SnO₂, from the density at the nucleus by a straight line that is fitted to the measured shifts of 27 sites. How well it ranks similar crystals hasn't been tested.", "Spin–orbit coupling is left out, which can move the gradients at and beside Sn. In our tests it moved some heavy elements' by next to nothing, and Bi's in Bi₂Se₃ by over half.", "The gradients are those of the magnetic state, whose order, uneven filling of the orbitals or slight distortion can give a site a gradient or an asymmetry that the structure's symmetry forbids.", "Where the asymmetry is near 1, the signs and Vzz's axis say little.", "The remaining notes are on the crystal's structure and ground state.", "r²SCAN puts the magnetic metals Cr, Fe and Co too low in energy beside many of their compounds, so one that has been made can seem unstable, most of all where that element is among its competing phases. r²SCAN puts grey tin, the reference for Sn, about 0.1 eV per atom too far below white tin, the metal (against the real difference in Mehl et al., arXiv:2010.07168). So a metal's formation energy can be about 0.1 eV too high for each Sn atom, as our fit to measured intermetallics also finds, with a wide scatter. That changes its energy above the hull only where elemental Sn is a competing phase.", "r²SCAN can give a metal moments that are too large, or that the real one lacks, and can choose the wrong order."], "values": {"sites": {"Sn1": {"isomer_shift_mm_per_s": 2.1, "quadrupole_splitting_mm_per_s": -1.7, "Vzz_1e21_V_per_m2": 20.5, "asymmetry": 0.04, "Vzz_axis": "along c", "contact_hyperfine_field_T": null}, "Sn2": {"isomer_shift_mm_per_s": 2.18, "quadrupole_splitting_mm_per_s": -1.82, "Vzz_1e21_V_per_m2": 19.2, "asymmetry": 0.95, "Vzz_axis": "at right angles to c", "contact_hyperfine_field_T": null}}, "mean_isomer_shift_mm_per_s": 2.15}, "structure": {"cell": {"a": 7.01, "c": 9.464}, "sites": [["La", "2a", 0, 0, 0], ["Fe", "8i", 0.1465, 0.1465, 0.4336], ["Sn", "4c", 0, 0.5, 0], ["Sn", "8i", 0.1983, 0.1983, 0.7122]], "relaxed_in": "r²SCAN", "starting_structure": "a guess, made by putting other elements into another crystal's structure, and relaxing or resizing it with learned potentials"}, "ground_state": {"method": "r²SCAN", "program": "dft", "energy_above_hull_meV_per_atom": 137, "magnetic_order": "ferromagnetic"}, "notes_on_the_results": {"notes": ["At Sn1 the calculation gives a contact hyperfine field of +22.1 T, counted as positive along the crystal's net spin moment.", "At Sn2 the calculation gives a contact hyperfine field of +32.6 T, counted as positive along the crystal's net spin moment.", "By Löwdin's projections, Sn1's valence shell holds 1.51 s and 2.76 p electrons, of which the p orbital along the axis of Vzz holds 0.76 electrons, and the two across it 1.00 each on average; Sn2's valence shell holds 1.54 s and 2.77 p electrons, of which the p orbital along the axis of Vzz holds 0.77 electrons, and the two across it 1.00 each on average. These counts move charge from anions to cations, so they compare only between sites with like neighbours, and to about 0.03 electron. In our tests such counts followed large changes of a gradient, but not always those of about 10%. In a few test crystals an s electron was worth about +3.6 mm/s of shift, and a p electron −0.4."]}, "run_times": {"this_property": ["r²SCAN single point with electric field gradients, 2 runs (11 atoms, spin-polarised): 36 s (384 k-points) and 1.9 min (10×10×10 k-mesh) on 16 vCPUs.", "r²SCAN single point (11 atoms, 384 k-points, spin-polarised): 1.8 min on 16 vCPUs (Intel Xeon).", "Together these used 68 vCPU-minutes."]}}